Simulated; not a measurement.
{"formula": "Pd2HfGa", "space_group": "Fm-3m", "property": "relaxed structure and ground state", "method": {"name": "MS2", "program": "VASP 6.6.1", "in_general": "The crystal is relaxed with density functional theory in VASP, a plane-wave PAW code, using MS2, a meta-GGA functional, with spin. DFT starts from a learned potential's guess (PET-MAD or PET-OMat) where that lies near the starting structure, and from the starting structure too where the guess goes far. A few collinear magnetic orders are tried wherever a moment survives, and the relaxation keeps the starting symmetry unless such an order lowers it. All this is at 0 K, for perfectly ordered crystals, without zero-point energy, spin–orbit coupling, a Hubbard U or long-range dispersion forces. VASP gives the energies, forces and stresses, and our own optimiser moves the atoms and the cell, with the stress corrected for the finite cutoff. In our tests, runs on one structure settled in states up to 0.17 eV per atom apart, and volumes were up to 8% too small."}, "structure": {"cell": {"a": 6.337}, "sites": [["Pd", "8c", 0.25, 0.25, 0.25], ["Hf", "4a", 0, 0, 0], ["Ga", "4b", 0.5, 0.5, 0.5]], "relaxed_in": "MS2", "starting_structure": "a calculated one from the Alexandria database", "before_relaxation": {"space_group": "Fm-3m", "cell": {"a": 6.421}, "sites": [["Pd", "8c", 0.25, 0.25, 0.25], ["Hf", "4a", 0, 0, 0], ["Ga", "4b", 0.5, 0.5, 0.5]]}}, "values": {"volume_Å3_per_atom": 15.91, "density_g_per_cm3": 12.03, "formation_energy_eV_per_atom": -0.753, "band_gap_eV": 0.0, "magnetic_order": "none"}, "notes_on_the_results": {"notes": ["Relaxed Pd₂HfGa: space group Fm-3m, 4 atoms in the primitive cell, 15.91 Å³ per atom, 12.03 g/cm³", "Neighbours: Pd has 4 Hf at 2.74 Å, 4 Ga at 2.74 Å and 6 Pd at 3.17 Å. Hf has 8 Pd at 2.74 Å and 6 Ga at 3.17 Å. Ga has 8 Pd at 2.74 Å and 6 Hf at 3.17 Å.", "Formation energy: −0.753 eV per atom, from fcc Pd (space group Fm-3m, ferromagnetic in MS2, unlike the real metal), hcp Hf (space group P6_3/mmc) and α-Ga (space group Cmce).", "Magnetism: no moments. No lower state came from starting with parallel spins.", "Band gap (MS2): none, so it is a metal. The density of states at the Fermi level, averaged over about 0.1 eV, is 0.55 per eV per atom."]}, "run_times": {"this_calculation": ["The learned potential PET-MAD, first guess at the structure, which DFT may not use (4 atoms): 13 s on 4 vCPUs (Intel Xeon).", "VASP, MS2 single point, 3 runs (4 atoms, light settings): from 53 s (7×7×7 k-mesh) to 3.1 min (7×7×7 k-mesh, spin-polarised) on 4 vCPUs, summing to 5.4 min.", "The learned potential PET-OMat, finite-difference Hessian to precondition DFT's relaxation, 2 runs (4 atoms): 8 s each on 4 vCPUs (Intel Xeon).", "VASP, MS2 relaxation (4 atoms, 7×7×7 k-mesh, 3 steps): 6.2 min on 4 vCPUs (AMD EPYC).", "VASP, MS2 relaxation (4 atoms, 12×12×12 k-mesh, 3 steps): 4.3 min on 16 vCPUs (Intel Xeon).", "VASP, MS2 single point with band energies (4 atoms, 9×9×9 k-mesh, bands at 72 k-points): 2.9 min on 4 vCPUs (Intel Xeon).", "Together these used 2.1 vCPU-hours."]}}